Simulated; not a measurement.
{"formula": "VRu2Ir", "space_group": "Ama2", "property": "Bader charges", "method": {"name": "r²SCAN, with Bader's analysis of the density", "program": "our DFT code", "known_error": "In our tests on over 100 crystals, our DFT code's and VASP's mean charges of an element differed by 0.01 e in the median, and by about 0.3 e at most, in perchlorates, where our DFT code's match a calculation with all the electrons."}, "notes": ["Sites are numbered by element in the order of the structure's list, and are given only where an element's atoms differ by 0.05 e or more.", "A Bader charge is not an oxidation state: in a salt it's usually smaller, and in an alloy it also counts how the atoms share the space.", "Our own script averages the atoms' charges, and gives any maximum of the density on a bond between two like atoms of a non-metal or metalloid to those atoms.", "Electrons between the atoms, as in an electride, count as an atom's unless the density has a maximum there.", "The values leave out spin–orbit coupling.", "The remaining notes are on the crystal's structure and ground state.", "r²SCAN can give a metal moments that are too large, or that the real one lacks, and can choose the wrong order."], "values": {"mean_charges_e": {"V": 1.24, "Ru": -0.25, "Ir": -0.74}, "charges_of_unlike_sites_e": {"Ru1": -0.21, "Ru2": -0.3}, "mean_basin_volumes_Å3": {"V": 8.8, "Ru": 14.5, "Ir": 16.5}}, "structure": {"cell": {"a": 4.262, "b": 9.391, "c": 5.423}, "sites": [["V", "4b", 0.25, 0.1679, 0], ["Ru", "4b", 0.25, 0.169, 0.4985], ["Ru", "4b", 0.25, 0.4139, 0.7467], ["Ir", "4b", 0.25, 0.4145, 0.2511]], "relaxed_in": "r²SCAN", "starting_structure": "a calculated one from the Open Quantum Materials Database"}, "ground_state": {"method": "r²SCAN", "program": "our DFT code", "energy_above_hull_meV_per_atom": 26, "magnetic_order": "ferromagnetic"}, "notes_on_the_results": {"notes": ["The remaining notes are on the crystal's structure and ground state.", "Another structure of this formula, one from OQMD in space group P1, lies 20 meV per atom below the crystal."]}, "run_times": {"this_property": ["Our DFT code, r²SCAN single point with Bader charges (8 atoms, 864 k-points, spin-polarised): 51 s on 16 vCPUs (AMD EPYC)."]}}